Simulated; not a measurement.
{"formula": "CdUTiO6", "space_group": "P-31c", "property": "refractive index and optical absorption", "method": {"name": "r²SCAN by independent particles, moved to HSE06's gap, without excitons, local fields, phonons or spin–orbit coupling", "program": "dft", "known_error": "In our tests on 54 crystals with direct gaps over 1.2 eV, it missed the refractive index measured below the gap by 3% on average, while Abbe numbers were about a quarter too high, and absorption near the edge was often only half the measured."}, "notes": ["With an empty 5f shell, the real absorption can begin far under HSE06's gap. UO₃'s begins about 1 eV under it (Wei et al., Chem. Sci. 16, 6744, 2025), and uranyl salts absorb from 2.5 eV (Skrodzki et al., Sci. Rep. 8, 11629, 2018), though our HSE06 gives UO₂F₂ a gap of 5.0 eV. If p, d or f levels of uranium form a band edge, spin–orbit coupling mixes them, which can brighten a weak or forbidden transition, though not one that parity forbids. r²SCAN misplaces the f levels of uranium, so the transitions from or to them are unreliable.", "The onsets share the error of HSE06's gap. In our three tests on gaps that end in an empty f level, HSE06 without spin–orbit coupling lay 0 to 1.1 eV above the measured optical gap.", "The remaining notes are on the crystal's structure and ground state.", "Where empty 5f levels set the gap, that in r²SCAN can be far narrower than a hybrid functional's, and we haven't tested it against measurement.", "With spin–orbit coupling a gap in r²SCAN is usually too narrow, so it needn't be nearer the real one than the gap without."], "caution": "Some of these results are doubtful; see the notes after them.", "structure": {"cell": {"a": 5.412, "c": 9.313}, "sites": [["Cd", "2b", 0, 0, 0], ["U", "2c", "1/3", "2/3", 0.25], ["Ti", "2d", "2/3", "1/3", 0.25], ["O", "12i", 0.0155, 0.3691, 0.6385]], "relaxed_in": "r²SCAN", "starting_structure": "a calculated one from the Alexandria database"}, "values": {"refractive_index_at_long_wavelengths": 2.18, "electronic_permittivity": 4.76, "refractive_index_at_589_nm": 2.25, "refractive_index_at_589_nm_by_polarisation": {"across c": 2.34, "along c": 2.06}, "birefringence_at_long_wavelengths": 0.25, "birefringence_at_589_nm": 0.28, "abbe_number": 23, "onset_of_direct_absorption_at_1_per_μm_eV": 3.88, "onset_above_band_gap_eV": 0.08, "onset_of_direct_absorption_at_10_per_μm_eV": 4.57, "direct_absorption_at_589_nm_per_μm": 0, "efficiency_of_an_ideal_solar_cell_0.5_μm_thick_by_direct_absorption_percent": 0.1}, "ground_state": {"method": "r²SCAN", "program": "dft", "energy_above_hull_meV_per_atom": 43, "magnetic_order": "none"}, "notes_on_the_results": {"notes": ["Every transition is moved up by 1.55 eV, which makes the least direct gap 3.84 eV, as in HSE06. The band gap in HSE06 is 3.80 eV, and without phonons nothing is absorbed between the two.", "The transition across r²SCAN's least direct gap, at M, is weak: its Kane energy 2|p|²/m is 0.03 eV, as a mean over polarisations (0.05 across c and 0.01 along c). The first transition at that point whose mean Kane energy is 1 eV or more lies 2.79 eV higher.", "The polarisations' onsets lie close together: their spread, from where one reaches 1 per μm to where all do, is 0.08 eV.", "Up to 11 eV, the mean ε₂, smoothed by 0.1 eV, has peaks of 6.3 at 5.7 eV, 6.0 at 6.4 eV and 5.3 at 9.6 eV.", "Spin–orbit coupling, which is left out, narrows the least direct gap by 0.22 eV, and may move the onsets by as much."]}, "run_times": {"this_property": ["HSE06 single point with band energies (18 atoms, 48 k-points, bands at 2 k-points): 68 s on 16 vCPUs (Intel Xeon).", "r²SCAN single point with independent-particle optics (18 atoms, 75 k-points, 168 bands, k·p interpolation between the k-points): 1.9 min on 4 vCPUs (Intel Xeon).", "r²SCAN single point with independent-particle optics (18 atoms, 75 k-points, 1 k-point for the optics, 60 empty bands): 31 s on 4 vCPUs (Intel Xeon).", "Together these used 28 vCPU-minutes."]}}